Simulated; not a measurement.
{"formula": "Ti6MnIr5", "space_group": "Cmmm", "property": "plasma frequency and Fermi velocity", "method": {"name": "r²SCAN", "program": "The DFT code and BoltzTraP2 26.3.1", "known_error": "In our tests on 28 metals, its plasma frequencies missed the measured ones by 13% in the median and were mostly too high, most of all in the magnets Fe and FeSn, at 1.7 and 2.6 times the measured."}, "notes": ["BoltzTraP2 interpolated the bands from 5104 irreducible k-points. The sums over the Fermi surface are at 300 K, without spin–orbit coupling. The plasma frequency is Drude's, unscreened. All electrons are taken to have one mean free path λ, which isn't calculated. Correlations that make electrons heavier are left out.", "These are the figures of the magnetic order that is given, and can change much with that order.", "The remaining notes are on the crystal's structure and ground state.", "r²SCAN can give a metal moments that are too large, or that the real one lacks, and can choose the wrong order."], "caution": "The crystal's structure or ground state is in some doubt; see the notes after the results.", "values": {"plasma_frequency_eV": 4.51, "rms_fermi_velocity_1e5_m_per_s": 3.95, "resistivity_times_mean_free_path_1e-16_ohm_m2": 10.5, "lowest_plasma_frequency_eV": 3.49, "highest_plasma_frequency_eV": 5.99, "resistivity_times_mean_free_path_along_best_axis_1e-16_ohm_m2": 6.03, "resistivity_times_mean_free_path_along_worst_axis_1e-16_ohm_m2": 17.3}, "structure": {"cell": {"a": 4.202, "b": 12.622, "c": 6.603}, "sites": [["Ti", "4k", 0, 0, 0.2394], ["Ti", "8n", 0, 0.3356, 0.2455], ["Mn", "2b", 0.5, 0, 0], ["Ir", "2c", 0.5, 0, 0.5], ["Ir", "4i", 0, 0.1666, 0], ["Ir", "4j", 0, 0.1671, 0.5]], "relaxed_in": "r²SCAN", "starting_structure": "a calculated one from the Alexandria database"}, "ground_state": {"method": "r²SCAN", "program": "dft", "energy_above_hull_meV_per_atom": 43, "magnetic_order": "antiferromagnetic", "kind_of_order_is_decided_in_this_method": false}, "notes_on_the_results": {"notes": ["The plasma frequency is 5.99 eV along c, 3.59 along a and 3.49 along b, with a root mean square of 4.51. On their own k-mesh, these sums have 0.73 states per eV and atom at the Fermi level.", "The resistivity times λ is 6.03 × 10⁻¹⁶ Ω m² along c, 15.8 along a and 17.3 along b, with a harmonic mean of 10.5.", "The remaining notes are on the crystal's structure and ground state.", "The magnetic order is undecided, since the lowest states are too close to rank with confidence."]}, "run_times": {"this_property": ["r²SCAN single point with band energies, 41 runs (24 atoms, 240 k-points, spin-polarised): from 71 s (bands at 50 k-points) to 3.0 min (bands at 284 k-points) on 16 vCPUs (AMD EPYC), summing to 97 min.", "BoltzTraP2, band interpolation and Boltzmann transport, 5 runs (24 atoms, 30 bands): from 8 s (50 irreducible k-points) to 34 s (1,856 irreducible k-points) on 4 vCPUs (AMD EPYC), summing to 72 s.", "BoltzTraP2, band interpolation and Boltzmann transport (24 atoms, 30 bands, 5,104 irreducible k-points): 1.8 min on 32 vCPUs (AMD EPYC).", "Together these used 27 vCPU-hours."]}}